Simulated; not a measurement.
{"formula": "BaAl2Si2O8", "space_group": "C2/c", "property": "surface energy and band edges", "of": {"face": "(1 1 -1)", "termination": "AlSi, with 2 O at 0.24 Å beneath it as cut"}, "method": {"name": "r²SCAN on a slab, with HSE06 for the band edges that are marked so", "program": "dft", "known_error": "In our tests on ten faces, ionisation energies were on average 0.4 eV off in HSE06 and 0.8 in r²SCAN, and up to 1.1 and 1.7 too low (MgO), and seven faces' affinities 0.3 and 0.4 eV off on average, and up to 0.9 and 1.2; the surface energy is untested."}, "notes": ["The cut parts groups that share a corner in the crystal, and leaves the bridging O on only one of them. Such a face may bond again in a way that wasn't found, and lie much lower.", "The band edges are the crystal's own, and leave out the face's states in the gap.", "The cut breaks 7.3 Ba–O (2.65 to 3.18 Å), 1.8 Al–O (1.75 Å) and 1.8 Si–O (1.62 Å) bonds per nm², for the two new faces together.", "The slab is bare and stoichiometric. A learned potential (PET-OMat) chose its cut and starting positions, from which r²SCAN relaxed it, with its middle held. A reconstruction may have been missed.", "The remaining notes are on the crystal's structure and ground state.", "The gap in r²SCAN is typically 20 to 30% too narrow, by our tests."], "caution": "Some of these results are doubtful; see the notes after them.", "structure": {"cell": {"a": 13.31, "b": 13.079, "c": 8.657, "beta": 100.89}, "sites": [["Ba", "8f", 0.1856, 0.25, 0.2173], ["Al", "8f", 0.0768, 0.1273, 0.534], ["Al", "8f", 0.1332, 0.4331, 0.8907], ["Si", "8f", 0.0763, 0.3648, 0.5251], ["Si", "8f", 0.1416, 0.0688, 0.9019], ["O", "8f", 0.0467, 0.3712, 0.9891], ["O", "8f", 0.0557, 0.1192, 0.9897], ["O", "8f", 0.1069, 0.25, 0.4762], ["O", "8f", 0.1175, 0.4356, 0.3967], ["O", "8f", 0.1309, 0.054, 0.402], ["O", "8f", 0.1353, 0.3863, 0.7033], ["O", "8f", 0.1395, 0.1137, 0.7275], ["O", "8f", 0.2496, 0.1123, 0.0028]], "relaxed_in": "r²SCAN", "starting_structure": "a calculated one from the Materials Project", "slab": {"atoms": 156, "thickness_A": 20.2, "surface_cell": {"a": 9.33, "b": 11.84, "gamma": 94.9}}}, "values": {"surface_energy_J_per_m2": 1.16, "ionisation_energy_eV": 6.74, "electron_affinity_eV": 1.21, "ionisation_energy_hse06_eV": 7.57, "electron_affinity_hse06_eV": 0.92, "gap_at_face_eV": 3.64, "filled_surface_states_above_valence_top_eV": 1.36, "empty_surface_states_below_conduction_bottom_eV": 0.53, "tensile_surface_stress_averaged_over_directions_N_per_m": -0.3, "outer_atoms_move_out_from_slab_middle_A": {"Al": -0.54, "Si": -0.5}}, "ground_state": {"method": "r²SCAN", "program": "dft", "energy_above_hull_meV_per_atom": 0, "magnetic_order": "none"}, "notes_on_the_results": {"notes": ["The face's states suggest that broken Si–O bonds are left dangling, and a face that rebonds can have a far lower energy and other band edges."]}, "run_times": {"this_property": ["The learned potential PET-OMat, first guess at the structure, which DFT may not use (52 atoms): 22 s on 4 vCPUs (AMD EPYC).", "The learned potential PET-OMat, screening and relaxations of candidate slabs, 5 runs: from 3.5 min (at most 128 atoms, 1 face) to 15 min (at most 128 atoms, 8 faces) on 16 vCPUs, summing to 37 min.", "r²SCAN relaxation in a fixed cell, 7 runs (4 k-points, cell with vacuum): from 36 s (104 atoms, 6 steps) to 1.7 min (156 atoms, 10 steps) on 16 vCPUs, summing to 8.3 min.", "r²SCAN single point, 11 runs: from 12 s (52 atoms, 3×3×3 k-mesh) to 2.4 min (156 atoms, 9 k-points, cell with vacuum) on 16 vCPUs, summing to 8.6 min.", "r²SCAN single point with band energies, 4 runs: from 9 s (52 atoms, 12 k-points, bands at 1 k-point) to 3.6 min (156 atoms, 9 k-points, bands at 10 k-points, cell with vacuum) on 16 vCPUs (AMD EPYC), summing to 9.2 min.", "r²SCAN single point with band energies (52 atoms, 8 k-points, bands at 1 k-point): 14 s on 4 vCPUs (AMD EPYC).", "HSE06 single point with band energies (52 atoms, 8 k-points, bands at 2 k-points): 28 s on 32 vCPUs (AMD EPYC).", "HSE06 single point (104 atoms, 4 k-points, cell with vacuum): 2.3 min on 16 vCPUs (AMD EPYC).", "Together these used 18 vCPU-hours.", "These runs were for 4 cuts of its faces together."]}}